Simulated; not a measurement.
{"formula": "LaAg3P2S8", "space_group": "C2/c", "property": "self-trapping of a carrier as a small polaron", "of": {"carrier": "hole"}, "method": {"name": "r²SCAN supercell at one k-point, searched from several distortions in PBEsol, with the carrier's self-interaction avoided by taking its energy from an orbital of the distorted, neutral cell and its forces from a run with a twentieth of it, and corrected for the cell's size", "program": "VASP 6.6.1, with our DFT code for the permittivities, and pydefect 0.10.1 for the correction", "known_error": "In 34 cases in oxides and halides, of which only three were free holes, it agreed with measurement on whether a carrier traps itself."}, "notes": ["The remaining notes are on the crystal's structure and ground state.", "r²SCAN puts Cu's and Ag's filled d levels too high, so such a compound's gap is typically 0.6 to 1.1 eV too narrow, and can close."], "caution": "Some of these results are doubtful; see the notes after them.", "values": {"trapping_energy_eV": null}, "structure": {"cell": {"a": 16.995, "b": 9.477, "c": 9.63, "beta": 123.26}, "sites": [["Ag", "4e", 0, 0.0688, 0.25], ["Ag", "8f", 0.1488, 0.1105, 0.7663], ["La", "4e", 0, 0.4631, 0.25], ["P", "8f", 0.1003, 0.2504, 0.0679], ["S", "8f", 0.0402, 0.3131, 0.5756], ["S", "8f", 0.1256, 0.0516, 0.0173], ["S", "8f", 0.1391, 0.2494, 0.3094], ["S", "8f", 0.172, 0.3988, 0.0269]], "relaxed_in": "r²SCAN", "starting_structure": "a guess, made by putting other elements into another crystal's structure, and relaxing or resizing it with learned potentials"}, "ground_state": {"method": "r²SCAN", "program": "our DFT code", "energy_above_hull_meV_per_atom": 12, "magnetic_order": "none"}, "notes_on_the_results": {"notes": ["The supercell has 56 atoms, and its images lie 9.5 Å apart. In that cell, at one mean-value k-point, away from Γ, VASP relaxed six starting distortions with PBEsol, and then with r²SCAN the lowest that stayed localised and the likeliest that didn't. In r²SCAN, at that k-point, the undistorted cell's highest filled orbital is 57% on S and 42% on Ag, counting only what lies within spheres about the atoms. The hole's level is the energy of the highest filled orbital of the distorted, neutral cell.", "The numbers below aren't settled, and the hole may not be trapped at all, since it is spread over many atoms, and bound only by the correction for the cell's size.", "The hole may trap itself, but gains only 0.13 eV over a free one at the valence-band top, which is within this method's error. Its level lies 0.37 eV above that edge, and the distortion costs 0.24 eV of that. But here the hole lies on a row of Ag atoms, 4.99 to 5.02 Å apart, that runs right through the supercell and its images, though the correction for the cell's size takes it for a point charge. So its shape and its level's depth can't be trusted, and its gain is probably too large. In Ca₃SrO₄, the one oxide whose holes we tested for this, in PBEsol, larger cells lowered the gain by up to 0.1 eV.", "12% of its orbital is on one Ag, with 15% in all on two more Ag and 7% on one S, up to 5.0 Å away. The first Ag's 4 bonds to S, of 2.54 to 2.72 Å, shorten by between 0.00 and 0.09 Å.", "These energies already include pydefect's correction for the cell's small size, mostly for the ions' polarisation beyond it. It lowers the hole's energy by 0.13 eV and deepens its level by 0.25 eV, but those parts depend on the supercell, and only the totals belong to the crystal. The correction uses a high-frequency permittivity of 5.2 to 5.8 by axis, and a static permittivity of 7.1 to 12.4 by axis.", "A lower state may have been missed, since the starting structures covered two of the four sites of S.", "Hopping barrier: not settled, since hops are searched for in PBEsol, which doesn't hold the hole in this state."]}, "run_times": {"this_property": ["Our DFT code, r²SCAN single point (28 atoms, 16 k-points): 10 s on 4 vCPUs (AMD EPYC).", "Our DFT code, r²SCAN DFPT Γ-point phonons, permittivity and Born charges with their ground state (28 atoms, 3×3×3 k-mesh, further k-points of its own for the field's response): 4.0 min on 16 vCPUs (Intel Xeon).", "pydefect, finite-size charge corrections, 3 runs: 2 to 4 s each on 4 vCPUs (AMD EPYC), summing to 9 s."]}}